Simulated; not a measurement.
{"formula": "La3Cu", "space_group": "Pnma", "property": "a calculation that gave no result", "of": {"calculation": "the spins' linear response", "settings": {"transition": "Curie", "functional": "r2SCAN"}}, "method": {"name": "the spins' linear response, for the crystal as relaxed in r²SCAN", "program": "dft"}, "caution": "The crystal's structure or ground state is in some doubt; see the notes after the results.", "structure": {"cell": {"a": 7.218, "b": 10.471, "c": 6.76}, "sites": [["La", "4c", 0.0244, 0.25, 0.1473], ["La", "8d", 0.188, 0.0645, 0.6731], ["Cu", "4c", 0.3933, 0.25, 0.9295]], "relaxed_in": "r²SCAN", "starting_structure": "a calculated one from the Alexandria database"}, "ground_state": {"method": "r²SCAN", "program": "dft", "energy_above_hull_meV_per_atom": 21, "magnetic_order": "ferromagnetic", "kind_of_order_is_decided_in_this_method": false}, "notes_on_the_results": {"notes": ["The calculation in r²SCAN gave no ordering temperature. The response couldn't be completed, as happens where a moment dies on the finer mesh or the state is unstable, so there are no values.", "The remaining notes are on the crystal's structure and ground state.", "The magnetic order is undecided, since the lowest states are too close to rank with confidence. DFT often gives a metal weak moments that the real one lacks, so this one's may not be real."]}, "run_times": {"this_calculation": ["r²SCAN single point (16 atoms, 36 k-points, spin-polarised, light settings): 70 s on 4 vCPUs (Intel Xeon).", "r²SCAN single point with exchange couplings, stopped by an error (16 atoms, 192 k-points, spin-polarised): 4.8 min on 16 vCPUs (Intel Xeon).", "Together these used 81 vCPU-minutes."]}}